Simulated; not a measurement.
{"formula": "AsS", "space_group": "Pbcn", "property": "self-trapping of a carrier as a small polaron", "of": {"carrier": "hole"}, "method": {"name": "r²SCAN+rVV10 supercell at one k-point, searched from several distortions in PBEsol, with the carrier's self-interaction avoided by taking its energy from an orbital of the distorted, neutral cell and its forces from a run with a twentieth of it", "program": "VASP 6.6.1, with our DFT code for the permittivities", "known_error": "In 34 cases in oxides and halides, of which only three were free holes, it agreed with measurement on whether a carrier traps itself."}, "notes": ["Only a few of the crystal's bonds and sites were distorted, so a trap elsewhere isn't ruled out."], "caution": "The crystal's structure or ground state is in some doubt; see the notes after the results.", "values": {"trapping_energy_eV": 0.0}, "structure": {"cell": {"a": 7.481, "b": 10.343, "c": 18.463}, "sites": [["As", "8d", 0.1215, 0.1419, 0.202], ["As", "8d", 0.1283, 0.3723, 0.7936], ["As", "8d", 0.13, 0.0904, 0.9069], ["As", "8d", 0.1363, 0.393, 0.0338], ["S", "8d", 0.1124, 0.3903, 0.5431], ["S", "8d", 0.1161, 0.0672, 0.666], ["S", "8d", 0.1339, 0.1153, 0.4487], ["S", "8d", 0.1354, 0.4175, 0.3257]], "relaxed_in": "r²SCAN+rVV10", "starting_structure": "a calculated one from the Open Quantum Materials Database"}, "ground_state": {"method": "r²SCAN+rVV10", "program": "our DFT code", "energy_above_hull_meV_per_atom": 24, "magnetic_order": "none"}, "notes_on_the_results": {"notes": ["The supercell has 128 atoms, and its images lie 12.8 Å apart. In that cell, at one mean-value k-point, away from Γ, VASP relaxed six starting distortions with PBEsol, in which none bound the hole, and then the likeliest of them with r²SCAN+rVV10. In r²SCAN+rVV10, at that k-point, the undistorted cell's highest filled orbital is 64% on As and 36% on S, counting only what lies within spheres about the atoms.", "No self-trapped hole was found. From the likeliest starting structure it spread too far to count as localised in both functionals, even when the forces that it exerts on the atoms were artificially increased. So the trapping energy is given as 0. A large polaron, wider than the cell, isn't ruled out.", "A starting distortion around a single atom was calculated for As and S. A lower state may have been missed, since the starting structures covered one of the four sites of S.", "The remaining notes are on the crystal's structure and ground state.", "The crystal lies 24 meV per atom above another structure of this formula, a measured one (COD 4102905) in space group P2_1/c, made of separate As₄S₄ molecules.", "At its size, the gap in r²SCAN+rVV10 is typically 20 to 40% too narrow, by our tests, and can be under half the real one."]}, "run_times": {"this_property": ["Our DFT code, r²SCAN single point, 2 runs (64 atoms): 16 s (8 k-points) and 33 s (30 k-points) on 16 vCPUs (AMD EPYC).", "Our DFT code, r²SCAN single point with band energies, 4 runs (64 atoms, 24 k-points): from 25 s (bands at 4 k-points) to 57 s (bands at 36 k-points) on 16 vCPUs (AMD EPYC), summing to 2.3 min.", "Our DFT code, r²SCAN DFPT Γ-point phonons, permittivity and Born charges with their ground state (64 atoms, 30 k-points, further k-points of its own for the field's response): 17 min on 16 vCPUs (AMD EPYC)."]}}